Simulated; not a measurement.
{"material": "amorphous B₇₅C₂₀H₅ at 1.956 g/cm³", "family": "covalent amorphous films", "design": {"base": "B", "second": "C", "second_percent": 20, "third": "H", "third_percent": 5, "fourth": null, "fourth_percent": 0, "packing": 76}, "nominal_atomic_percent": {"B": 75.0, "C": 20.0, "H": 5.0}, "method": "One cell of this glass, which learned potentials quenched from the melt and DFT then relaxed. One cell's values scatter about the glass's. Springs hindered gas molecules from forming while it was hot, and where there is Si they also hinder any O from bonding to C or H. The density is an input. So fast a quench leaves far more dangling bonds than a real film has, and the composition may really crystallise or unmix. VASP then calculated the cells in r²SCAN+rVV10 at one k-point, without spin. A cell counts as relaxed if no force is over 0.15 eV/Å. A learned potential proposes how the ions follow a strain or a field, and directions in which it slides are pinned. That can leave one cell's modulus a fifth too high. The moduli are Voigt's averages, an upper bound. Neighbours are counted within 0.4 Å of the sum of their covalent radii but not across four-membered rings, and their means are over the atoms other than hydrogen. The mean bond length averages each kind of bond's median, and leaves out bonds to hydrogen. The formation energy is from the elements' crystals and molecules, whose runs had their own cutoff and k-meshes, with no correction. The electrons' responses are plain r²SCAN's. The spectrum is of independent electrons on a finer mesh, with the empty bands raised by HSE06's shift. The index is at 633 nm, from ε∞ in a finite field, with that spectrum's dispersion. A defect's absorption can pull a cell's index below √ε∞.", "check_against_measurements": {"summary": "Against measurements on deposited films, at their measured densities, this method's mean error, and its root-mean-square error in a change, were: Young's modulus 15% high and 31% (9 cases, and 4 with no value); index 31% high and 76% (10 cases, and 7 with no value); dielectric constant κ 4% low and 23% (13 cases, and 1 with no value). Over amorphous materials of all sorts, they were 1% high and 2% for 50 bond lengths, and 1% high and 13% for 53 coordination numbers. The index did no better than predicting no change. No formation energy or thermal conductivity was compared.", "properties": {"Young's modulus": {"bar": "missed, with an error in a change of 31%, against a bar of 22% and 143% for predicting no change", "least_change_taken_as_resolved": "37%"}, "dielectric constant κ": {"bar": "missed, with an error in a change of 23%, against a bar of 15% and 40% for predicting no change", "least_change_taken_as_resolved": "27%"}, "mean bond length": {"bar": "missed, with an error in a change of 2.7% among films, against a bar of 2% and 22% for predicting no change", "least_change_taken_as_resolved": "4%"}, "mean coordination number": {"bar": "missed, with an error in a change of 13% (15% among films), against a bar of 10% and 69% for predicting no change", "least_change_taken_as_resolved": "17%"}}, "failed": {"refractive index": "an error in a change of 76%, against a bar of 3.5% and 18% for predicting no change"}}, "atoms_in_the_cell": {"B": 79, "C": 21, "H": 5}, "density_g_per_cm3": 1.956, "youngs_modulus_gpa": 226.749, "mean_coordination": 4.79, "mean_bond_length_angstrom": 1.745, "formation_energy_ev_per_atom": 0.305, "pressure_gpa": -10.108, "bulk_modulus_gpa": 113.338, "shear_modulus_gpa": 97.187, "hse06_gap_between_levels_at_gamma_ev": 0.847, "failures": ["It gave no response to a field. Its ε∞ was very uneven or far too large, as a level in the gap can make it, and is left out."], "structure_from_the_learned_potential": {"cubic_cell_side_angstrom": 9.808, "positions_angstrom": {"B": [[0.577, 2.675, 9.52], [8.807, 8.264, 0.643], [3.712, 8.962, 7.398], [8.23, 5.011, 2.729], [2.658, 1.77, 6.918], [2.449, 1.24, 1.72], [1.35, 4.565, 7.681], [8.099, 7.328, 5.064], [8.129, 6.073, 8.371], [4.06, 7.203, 7.468], [2.998, 0.383, 3.147], [5.096, 6.351, 0.391], [2.246, 3.429, 6.644], [1.895, 9.45, 5.37], [5.264, 2.671, 6.137], [1.125, 4.756, 5.907], [7.009, 8.594, 7.991], [4.474, 0.718, 5.274], [7.802, 0.964, 5.997], [9.199, 1.659, 0.639], [3.96, 0.629, 0.746], [3.48, 9.68, 9.113], [9.086, 3.86, 4.912], [8.055, 6.881, 3.32], [3.874, 2.361, 1.405], [2.428, 4.081, 4.926], [8.592, 7.765, 7.763], [3.771, 0.888, 7.822], [5.205, 6.08, 8.376], [9.055, 9.679, 2.957], [7.889, 5.51, 4.503], [6.821, 0.547, 7.559], [6.649, 2.061, 8.548], [9.77, 9.712, 0.147], [3.659, 3.248, 5.874], [7.593, 3.431, 7.719], [0.827, 8.829, 2.852], [0.551, 9.188, 7.565], [8.192, 2.795, 6.078], [0.48, 0.509, 1.714], [7.247, 7.529, 6.533], [1.853, 7.195, 9.74], [1.706, 6.153, 6.967], [0.117, 4.134, 8.781], [2.966, 8.115, 8.661], [5.332, 1.617, 7.535], [3.645, 6.833, 9.506], [8.22, 1.728, 7.701], [6.5, 6.523, 1.38], [8.989, 8.326, 3.873], [5.878, 4.022, 3.716], [3.408, 3.935, 2.35], [3.574, 4.693, 7.267], [6.438, 7.098, 9.156], [8.93, 9.539, 5.253], [0.787, 3.314, 2.819], [2.498, 5.864, 5.295], [6.758, 2.212, 5.135], [9.426, 7.662, 2.268], [7.816, 4.058, 0.457], [0.937, 2.25, 1.427], [5.365, 1.643, 2.855], [2.201, 1.311, 8.645], [7.839, 2.802, 2.682], [9.263, 5.326, 5.681], [8.738, 6.552, 6.629], [5.576, 5.016, 1.433], [0.781, 8.175, 1.066], [1.569, 5.827, 8.76], [1.44, 7.484, 8.093], [0.296, 7.708, 6.868], [7.888, 8.632, 2.172], [2.335, 2.502, 0.285], [4.451, 4.468, 9.786], [5.805, 7.438, 7.468], [5.793, 3.394, 7.667], [6.527, 1.958, 0.452], [6.681, 3.739, 6.106], [3.139, 2.16, 3.072]], "C": [[5.879, 1.066, 6.036], [4.799, 4.531, 8.241], [6.523, 2.516, 3.547], [0.492, 9.153, 6.024], [2.085, 9.12, 3.801], [6.786, 7.564, 2.506], [2.234, 3.49, 3.464], [5.231, 1.458, 1.261], [3.231, 0.223, 6.213], [7.289, 5.128, 1.478], [6.494, 4.869, 4.955], [3.322, 3.7, 0.749], [8.006, 7.487, 9.245], [3.31, 6.111, 6.579], [7.881, 2.529, 1.106], [4.77, 4.674, 2.782], [9.437, 1.381, 8.819], [9.086, 3.703, 3.298], [0.798, 0.411, 8.646], [4.232, 1.037, 3.771], [8.347, 4.532, 8.773]], "H": [[2.219, 6.606, 4.423], [5.809, 5.682, 5.203], [2.709, 8.212, 3.839], [5.929, 7.875, 3.107], [4.481, 5.614, 3.273]]}}, "structure_relaxed_by_dft": {"cubic_cell_side_angstrom": 9.808, "positions_angstrom": {"B": [[0.534, 2.654, 9.545], [8.803, 8.272, 0.61], [3.641, 9.012, 7.443], [8.242, 5.04, 2.749], [2.718, 1.783, 6.899], [2.491, 1.258, 1.725], [1.303, 4.627, 7.767], [8.033, 7.476, 5.043], [8.098, 6.017, 8.434], [4.079, 7.223, 7.493], [3.055, 0.392, 3.101], [5.049, 6.245, 0.431], [2.262, 3.447, 6.688], [1.897, 9.481, 5.346], [5.303, 2.628, 6.13], [1.094, 4.771, 6.023], [7.087, 8.579, 7.974], [4.502, 0.646, 5.241], [7.819, 0.956, 5.967], [9.201, 1.665, 0.673], [3.891, 0.617, 0.808], [3.488, 9.74, 9.1], [9.004, 3.83, 4.836], [8.021, 6.88, 3.34], [3.948, 2.376, 1.425], [2.338, 4.032, 4.984], [8.541, 7.632, 7.651], [3.821, 0.914, 7.83], [5.239, 6.031, 8.383], [9.03, 9.672, 2.941], [7.847, 5.613, 4.668], [6.868, 0.515, 7.533], [6.669, 2.001, 8.548], [9.74, 9.768, 0.12], [3.64, 3.055, 5.969], [7.58, 3.399, 7.729], [0.876, 8.907, 2.785], [0.684, 9.246, 7.522], [8.191, 2.778, 6.076], [0.456, 0.514, 1.72], [7.198, 7.604, 6.479], [1.85, 7.311, 9.762], [1.617, 6.245, 6.958], [0.044, 4.043, 8.721], [3.014, 8.138, 8.728], [5.369, 1.569, 7.525], [3.591, 6.794, 9.531], [8.241, 1.702, 7.701], [6.512, 6.536, 1.345], [8.952, 8.36, 3.901], [5.887, 4.018, 3.769], [3.44, 3.873, 2.384], [3.514, 4.671, 7.278], [6.464, 7.015, 9.108], [8.898, 9.536, 5.215], [0.791, 3.29, 2.817], [2.401, 5.923, 5.371], [6.763, 2.221, 5.122], [9.419, 7.771, 2.314], [7.806, 4.033, 0.476], [0.969, 2.244, 1.426], [5.41, 1.631, 2.866], [2.197, 1.432, 8.571], [7.838, 2.791, 2.666], [9.235, 5.123, 5.764], [8.79, 6.56, 6.401], [5.587, 5.041, 1.565], [0.768, 8.239, 1.047], [1.777, 5.949, 8.703], [1.409, 7.556, 8.127], [0.377, 7.719, 6.783], [7.886, 8.694, 2.031], [2.359, 2.499, 0.29], [4.376, 4.467, 9.743], [5.835, 7.382, 7.495], [5.786, 3.341, 7.676], [6.524, 1.902, 0.43], [6.678, 3.719, 6.133], [3.179, 2.152, 3.097]], "C": [[5.904, 1.035, 6.008], [4.78, 4.512, 8.211], [6.537, 2.533, 3.543], [0.5, 9.174, 6.014], [2.096, 9.161, 3.775], [6.81, 7.611, 2.426], [2.245, 3.45, 3.511], [5.252, 1.436, 1.272], [3.236, 0.23, 6.194], [7.25, 5.12, 1.523], [6.484, 4.88, 5.009], [3.341, 3.702, 0.764], [8.024, 7.484, 9.18], [3.278, 6.129, 6.619], [7.869, 2.518, 1.106], [4.761, 4.647, 2.857], [9.452, 1.367, 8.83], [9.065, 3.703, 3.263], [0.861, 0.427, 8.662], [4.288, 1.03, 3.766], [8.305, 4.507, 8.805]], "H": [[2.089, 6.601, 4.446], [5.732, 5.645, 5.251], [2.705, 8.242, 3.863], [5.937, 7.941, 3.004], [4.447, 5.605, 3.307]]}}, "run_times": ["melt and quenches on learned NEPs in LAMMPS, and an anneal on PET-MAD-S 1.6, 6 runs (103 to 107 atoms): 2,875 to 6,368 s each on 4 vCPUs (AMD EPYC, Intel Xeon).", "r²SCAN+rVV10 relaxation in VASP, 6 runs (103 to 107 atoms): 463 to 1,289 s each on 16 vCPUs (AMD EPYC, Intel Xeon).", "r²SCAN response to a field in VASP, 3 runs (103 to 105 atoms): 392 to 1,424 s each on 16 vCPUs (AMD EPYC, Intel Xeon).", "r²SCAN+rVV10 force constants in VASP, 3 runs (103 to 105 atoms): 467 to 809 s each on 16 vCPUs (AMD EPYC, Intel Xeon).", "r²SCAN+rVV10 elastic constants in VASP, 6 runs (103 to 107 atoms): 435 to 1,148 s each on 16 vCPUs (AMD EPYC, Intel Xeon).", "HSE06 levels in VASP, 4 runs (103 to 107 atoms): 46 to 95 s each on 16 vCPUs (AMD EPYC, Intel Xeon).", "r²SCAN optical spectrum in VASP, 4 runs (103 to 107 atoms): 139 to 310 s each on 16 vCPUs (AMD EPYC, Intel Xeon).", "r²SCAN response to a field in VASP, with no result: 3,952 s on 16 vCPUs (AMD EPYC)."]}